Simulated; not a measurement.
{"formula": "La2P4O13", "space_group": "C2/c", "property": "band gap under pressure", "method": {"name": "r²SCAN, from cells of slightly less and more volume with the shape and atoms relaxed, at 0 K", "program": "dft", "known_error": "In our tests of r²SCAN on nine mostly stiff crystals without moments, the gap's dE/d ln V was on average 1.0 eV from the measured one and its dE/dP 7 meV per GPa, though a soft crystal's error per GPa can be many times that."}, "notes": ["The remaining notes are on the crystal's structure and ground state.", "The gap in r²SCAN is typically 20 to 30% too narrow, by our tests."], "caution": "The crystal's structure or ground state is in some doubt; see the notes after the results.", "values": {"gap_slope_with_pressure_meV_per_GPa": 85.2, "gap_slope_with_log_volume_eV": -4.49, "least_direct_gap_slope_with_log_volume_eV": -4.47, "hydrostatic_bulk_modulus_GPa": 52.7}, "structure": {"cell": {"a": 12.155, "b": 7.043, "c": 13.385, "beta": 105.49}, "sites": [["La", "8f", 0.1875, 0.0049, 0.0512], ["P", "8f", 0.0073, 0.3444, 0.8617], ["P", "8f", 0.2329, 0.487, 0.6591], ["O", "4e", 0, 0.7449, 0.25], ["O", "8f", 0.0008, 0.1784, 0.5685], ["O", "8f", 0.1003, 0.4778, 0.6573], ["O", "8f", 0.1073, 0.4726, 0.8947], ["O", "8f", 0.2001, 0.0088, 0.2296], ["O", "8f", 0.2421, 0.1804, 0.4034], ["O", "8f", 0.2449, 0.3356, 0.0977]], "relaxed_in": "r²SCAN", "starting_structure": "a calculated one from the Alexandria database"}, "ground_state": {"method": "r²SCAN", "program": "dft", "energy_above_hull_meV_per_atom": 10, "band_gap_eV": 5.47, "magnetic_order": "none"}, "notes_on_the_results": {"notes": ["With 2% less and more volume (steps of 0.02 in ln V), and the shape and atoms relaxed, the pressure changes by +1.09 and −1.02 GPa, which is a bulk modulus of 52.7 GPa. Each 1% of volume changes a by 0.29%, b by 0.41% and c by 0.20%, and the angles too.", "The r²SCAN gap changes by +88 meV when squeezed and by −92 meV when stretched, so dE/d ln V is −4.49 eV and dE/dP is 85.2 meV per GPa.", "The least direct gap changes by +87 meV when squeezed and by −92 meV when stretched, so its dE/d ln V is −4.47 eV and its dE/dP is 84.8 meV per GPa.", "The remaining notes are on the crystal's structure and ground state.", "Learned potentials relaxed some other structures of this formula and put them higher, and DFT didn't calculate them, so one may still be lower."]}, "run_times": {"this_property": ["r²SCAN relaxation in a fixed cell, 7 runs (38 atoms, 72 k-points): from 24 s (2 steps) to 60 s (6 steps) on 16 vCPUs (Intel Xeon), summing to 4.9 min.", "r²SCAN single point with band energies, 3 runs (38 atoms, 24 k-points): from 9 s (bands at 14 k-points) to 21 s (bands at 44 k-points) on 16 vCPUs (Intel Xeon), summing to 43 s.", "Together these used 90 vCPU-minutes."]}}